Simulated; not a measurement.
{"material": "amorphous Bi₅₇Ta₂₂Nb₂₁ oxide", "family": "optical oxide films and glasses", "design": {"base": "Bi", "second": "Ta", "second_percent": 22, "third": "Nb", "third_percent": 21, "fourth": null, "fourth_percent": 0}, "nominal_atomic_percent": {"Bi": 19.45, "Nb": 7.17, "O": 65.87, "Ta": 7.51}, "method": "One cell of this glass, which learned potentials quenched from the melt and DFT then relaxed. One cell's values scatter about the glass's. Springs kept the hot anions from pairing. So fast a quench leaves more disorder than a real glass has, and the composition may really crystallise or unmix. VASP then calculated the cells in r²SCAN+rVV10 at one k-point, without spin. A cell counts as relaxed if no force is over 0.15 eV/Å. A learned potential proposes how the ions follow a strain or a field, and directions in which it slides are pinned. That can leave one cell's modulus a fifth too high. The moduli are Voigt's averages, an upper bound. Neighbours are counted within 1.32 times the cation's usual distance to its three nearest anions, and their means are over the cations. The mean bond length averages each kind of bond's median. The formation energy is from the elements' crystals and molecules, whose runs had their own cutoff and k-meshes, with no correction. The electrons' responses are plain r²SCAN's. ε∞ and the Born charges are from our DFT code, by perturbation theory on a 3×3×3 mesh, and the ions' part of κ from its r²SCAN+rVV10 forces at one k-point. For the charges and the ions' part, our DFT code first relaxed each cell's atoms and volume again, in r²SCAN+rVV10. ε∞, the other values and any relaxed structure shown are of the cells as VASP had relaxed them. The spectrum is VASP's, of independent electrons on a 2×2×2 mesh, with the empty bands raised by HSE06's shift. Tauc's line is fitted where α is 30,000 to 200,000 per cm, and no gap is given where it ends well below the cells' lowest transitions. The index is at 633 nm, from our DFT code's ε∞, with that spectrum's dispersion.", "check_against_measurements": {"summary": "Against measurements on dense films and bulk glasses of oxides and oxynitrides, this method's mean error, and its root-mean-square error in a change, were: density 1% low and 5% (45 cases); Young's modulus 18% low and 21% (29 cases); index 1% high and 3% (34 cases); dielectric constant κ 3% low and 37% (76 cases); Tauc gap 13% low and 23% (31 cases, and 1 with no value). Over amorphous materials of all sorts, they were 1% high and 2% for 50 bond lengths, and 1% high and 13% for 53 coordination numbers. No formation energy or thermal conductivity was compared. Those cases had ε∞, the Born charges and the forces from VASP, so the index and κ with our DFT code's haven't been compared with measurements.", "properties": {"density": {"bar": "met", "least_change_taken_as_resolved": "12%"}, "Young's modulus": {"bar": "missed, with an error in a change of 21% (23% among films), against a bar of 11% and 64% for predicting no change", "least_change_taken_as_resolved": "26%"}, "refractive index": {"bar": "missed, with an error in a change of 4.1% among films, against a bar of 3.5% and 19% for predicting no change", "least_change_taken_as_resolved": "7%"}, "dielectric constant κ": {"bar": "missed, with an error in a change of 37% (45% among films), against a bar of 15% and 90% for predicting no change", "least_change_taken_as_resolved": "57%"}, "Tauc gap": {"bar": "missed, with an error in a change of 23%, against a bar of 9% and 39% for predicting no change", "least_change_taken_as_resolved": "26%"}, "mean bond length": {"bar": "missed, with an error in a change of 2.7% among films, against a bar of 2% and 22% for predicting no change", "least_change_taken_as_resolved": "4%"}, "mean coordination number": {"bar": "missed, with an error in a change of 13% (15% among films), against a bar of 10% and 69% for predicting no change", "least_change_taken_as_resolved": "17%"}}}, "atoms_in_the_cell": {"Bi": 20, "Nb": 7, "O": 65, "Ta": 7}, "density_g_per_cm3": 7.726, "youngs_modulus_gpa": 52.341, "mean_coordination": 5.5, "mean_bond_length_angstrom": 2.166, "formation_energy_ev_per_atom": -2.143, "static_dielectric_constant": 32.941, "refractive_index": 2.304, "tauc_gap_ev": 3.876, "bulk_modulus_gpa": 35.379, "shear_modulus_gpa": 20.879, "electronic_dielectric_constant": 5.001, "hse06_gap_between_levels_at_gamma_ev": 3.972, "failures": [], "structure_from_the_learned_potential": {"cubic_cell_side_angstrom": 11.708, "positions_angstrom": {"Bi": [[6.595, 7.697, 0.37], [10.603, 10.647, 10.806], [8.325, 1.357, 0.9], [4.145, 11.63, 6.748], [4.524, 7.602, 3.011], [1.694, 1.665, 5.149], [6.378, 1.647, 3.929], [2.061, 9.021, 0.446], [10.22, 8.016, 1.666], [4.76, 0.548, 10.257], [9.08, 1.536, 8.431], [1.522, 9.644, 4.213], [8.776, 10.763, 5.758], [8.427, 6.229, 4.971], [3.53, 0.191, 2.322], [3.191, 3.464, 7.869], [1.147, 8.536, 8.459], [11.06, 4.851, 7.599], [0.371, 2.862, 0.3], [9.736, 2.641, 5.123]], "Nb": [[1.687, 5.898, 5.635], [4.401, 7.86, 9.561], [3.941, 4.045, 1.847], [7.384, 4.839, 2.117], [4.265, 7.619, 6.21], [1.962, 5.641, 10.574], [11.262, 0.472, 2.645]], "O": [[7.794, 8.055, 8.2], [3.592, 5.949, 9.782], [10.061, 5.021, 5.701], [1.581, 1.949, 7.888], [3.41, 5.567, 6.302], [5.525, 7.139, 4.826], [11.263, 0.319, 0.73], [7.026, 4.695, 0.087], [4.599, 8.288, 11.522], [4.273, 9.404, 5.956], [6.177, 6.878, 10.082], [9.399, 0.707, 2.828], [0.893, 5.4, 3.962], [6.597, 2.054, 11.198], [7.442, 5.512, 6.65], [8.868, 5.996, 9.105], [3.217, 5.532, 2.767], [4.58, 2.5, 9.523], [11.598, 9.038, 0.195], [6.369, 0.114, 8.987], [6.131, 9.157, 2.354], [3.175, 9.825, 2.929], [0.227, 2.304, 2.322], [3.112, 2.517, 2.298], [8.032, 9.405, 10.247], [11.487, 10.345, 3.029], [8.517, 1.241, 6.303], [5.389, 9.404, 9.044], [8.381, 3.205, 1.84], [4.536, 0.666, 4.091], [11.206, 6.025, 1.503], [2.61, 8.667, 10.114], [8.61, 9.247, 3.891], [2.675, 7.548, 4.964], [11.08, 1.173, 9.474], [0.793, 10.693, 9.756], [3.175, 0.044, 8.85], [8.45, 6.31, 2.203], [7.063, 10.091, 6.719], [8.935, 11.113, 8.348], [0.806, 6.69, 9.569], [6.726, 0.539, 2.058], [4.303, 4.118, 11.685], [1.71, 4.524, 0.817], [2.088, 6.91, 0.499], [1.145, 4.245, 6.556], [5.397, 6.988, 7.74], [7.568, 4.582, 4.034], [7.275, 11.421, 4.386], [9.28, 7.439, 11.542], [1.7, 0.304, 3.378], [11.276, 1.14, 4.793], [5.77, 6.174, 1.817], [10.385, 2.803, 7.178], [3.901, 2.137, 6.412], [1.352, 4.056, 9.907], [5.635, 3.543, 2.47], [2.179, 11.482, 5.998], [8.652, 10.13, 1.233], [1.841, 1.528, 11.008], [0.526, 6.89, 6.693], [6.485, 4.376, 9.007], [10.592, 8.677, 9.146], [1.164, 7.904, 2.656], [3.183, 7.899, 7.915]], "Ta": [[7.591, 10.272, 2.745], [1.204, 6.067, 2.187], [7.033, 6.111, 8.338], [9.102, 7.824, 9.723], [5.894, 3.704, 10.684], [1.289, 0.826, 9.368], [7.18, 10.095, 8.601]]}}, "structure_relaxed_by_dft": {"cubic_cell_side_angstrom": 11.533, "positions_angstrom": {"Bi": [[6.586, 7.541, 0.473], [10.374, 10.623, 10.554], [8.149, 1.272, 0.913], [4.166, 11.428, 6.511], [4.402, 7.507, 2.982], [1.648, 1.672, 5.115], [6.238, 1.674, 4.007], [1.985, 8.929, 0.464], [10.071, 8.075, 1.727], [4.689, 0.395, 10.046], [8.841, 1.705, 8.276], [1.476, 9.525, 4.168], [8.792, 10.797, 5.652], [8.088, 6.301, 4.892], [3.491, 0.205, 2.243], [3.195, 3.516, 7.639], [1.186, 8.528, 8.258], [10.961, 4.899, 7.53], [0.263, 2.712, 0.291], [9.56, 2.907, 4.991]], "Nb": [[1.699, 5.834, 5.412], [4.383, 7.726, 9.47], [3.848, 4.029, 1.855], [7.225, 4.697, 2.122], [4.33, 7.437, 6.149], [1.9, 5.53, 10.378], [11.028, 0.481, 2.722]], "O": [[7.738, 7.848, 8.156], [3.537, 5.833, 9.594], [9.857, 5.098, 5.677], [1.548, 1.918, 7.598], [3.465, 5.481, 6.136], [5.615, 6.972, 4.737], [10.997, 0.453, 0.741], [7.029, 4.449, 0.126], [4.529, 8.144, 11.395], [4.348, 9.233, 5.839], [6.122, 6.65, 10.026], [9.117, 0.467, 2.865], [0.74, 5.245, 3.875], [6.413, 1.87, 11.101], [7.259, 5.325, 6.578], [8.908, 5.814, 8.942], [3.088, 5.449, 2.834], [4.491, 2.407, 9.409], [11.346, 8.979, 0.151], [6.327, 0.14, 8.724], [6.049, 9.009, 2.395], [3.136, 9.625, 2.842], [0.109, 2.328, 2.383], [3.033, 2.485, 2.309], [8.073, 9.316, 10.072], [11.242, 10.134, 2.923], [8.245, 1.471, 6.152], [5.397, 9.272, 8.955], [8.274, 3.044, 1.988], [4.402, 0.595, 4.08], [10.888, 5.86, 1.449], [2.594, 8.595, 9.939], [8.558, 9.14, 3.908], [2.752, 7.455, 4.813], [10.917, 1.296, 9.391], [0.76, 10.6, 9.504], [3.115, 0.016, 8.615], [8.134, 6.298, 2.285], [7.19, 9.76, 6.583], [8.885, 11.083, 8.158], [0.78, 6.632, 9.377], [6.531, 0.489, 2.087], [4.224, 4.087, 11.523], [1.674, 4.433, 0.778], [2.019, 6.804, 0.468], [1.241, 4.219, 6.414], [5.389, 6.845, 7.701], [7.547, 4.435, 4.045], [7.064, 11.229, 4.449], [9.092, 7.276, 11.417], [1.618, 0.241, 3.266], [11.031, 1.085, 4.732], [5.584, 5.945, 1.751], [10.242, 2.859, 7.073], [3.886, 2.165, 6.171], [1.269, 3.966, 9.654], [5.531, 3.466, 2.531], [2.148, 11.234, 5.853], [8.516, 9.87, 1.228], [1.853, 1.49, 10.86], [0.582, 6.85, 6.466], [6.504, 4.15, 8.898], [10.51, 8.614, 8.959], [1.024, 7.773, 2.566], [3.202, 7.779, 7.775]], "Ta": [[7.484, 10.157, 2.784], [1.053, 5.911, 2.089], [7.015, 5.916, 8.293], [9.098, 7.665, 9.603], [5.78, 3.54, 10.545], [1.283, 0.895, 9.164], [7.177, 9.937, 8.434]]}}, "run_times": ["r²SCAN response to a field in our DFT code, 8 runs (99 to 100 atoms): 39 to 57 s each on one H100.", "r²SCAN+rVV10 relaxation in our DFT code, 4 runs (99 to 100 atoms): 74 to 101 s each on 8 vCPUs (AMD EPYC).", "r²SCAN+rVV10 force constants in our DFT code, along moves proposed by the learned potential PET-MAD-S 1.6, 4 runs (99 to 100 atoms): 205 to 329 s each on 8 vCPUs (AMD EPYC, Intel Xeon)."]}